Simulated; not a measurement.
{"formula": "AlB2", "space_group": "P6/mmm", "property": "dilute substitutional solute", "of": {"solute": "Mg", "on_the_site_of": "Al"}, "method": {"name": "r²SCAN supercell, relaxed in a fixed cell and corrected for its strain", "program": "dft", "known_error": "In pure non-magnetic metals, plain r²SCAN missed 22 measured heats of solution by 0.13 eV on average and up to 0.5, 32 changes of volume by 0.6 Å³ and up to 3.8, with transition metals' the worst, and 18 bindings with a vacancy by 0.07 eV and up to 0.2, and all three heats at saturation were 0.3 to 0.7 eV too high; no compound was checked."}, "notes": ["One atom of Mg took the place of one of Al in a supercell of 81 atoms that repeats every 9.6 Å, and the atoms were relaxed in the fixed cell."], "structure": {"cell": {"a": 2.993, "c": 3.269}, "sites": [["Al", "1a", 0, 0, 0], ["B", "2d", "1/3", "2/3", 0.5]], "relaxed_in": "r²SCAN", "starting_structure": "a calculated one from the Materials Project"}, "values": {"replaces": "Al", "heat_of_solution_from_its_element_eV": -0.93, "chemical_potential_of_the_replaced_atom_for_that_heat_from_its_element_eV": 0.0, "heat_of_solution_at_saturation_eV": -0.11, "change_of_volume_Å3_per_solute_atom": 1.5, "strongest_binding_with_a_neighbouring_vacancy_that_is_not_rare_at_that_chemical_potential_eV": null}, "ground_state": {"method": "r²SCAN", "program": "dft", "energy_above_hull_meV_per_atom": 18, "magnetic_order": "none"}, "notes_on_the_results": {"notes": ["With a vacancy of Al at 3.27 Å, a check fails. It seems to shift the Fermi level of so small a supercell, which can make its energy far too high. So any figure below for the binding energy is only as calculated, and doesn't count as a value.", "Its heat of solution on Al is −0.93 eV, counted from hcp Mg (space group P6_3/mmc), so dissolving it gives off heat. That is for the growth of the host that favours the solute most, with a chemical potential, counted from the element at 0 K, of 0.00 eV for Al, in equilibrium with elemental Al. At saturation the heat on Al is −0.11 eV, with chemical potentials, counted from the elements at 0 K, of −0.82 eV for Mg and 0.00 eV for Al, in equilibrium with elemental Al, solid Al₂₃B₅₀ from the Materials Project and solid MgAl₂B₂₈ from the Materials Project. With little or no cost even then, it may dissolve far beyond the dilute limit, or form a compound that isn't listed. The other elements' sites weren't calculated, and may be cheaper.", "Relaxing moves the nearest atoms: 12 B by 0.02 Å outwards. The Mg stays on the site, and as nearest neighbours has 12 B at 2.40 Å. By the cell's stress and the host's bulk modulus, each atom of Mg would swell the crystal by 1.5 Å³, or 18% of a mean atom's volume. This state has no moments, and no run started with one on the solute.", "Its binding energy with a vacancy of Al at 3.27 Å is −0.06 eV, so they repel. There the Mg, which is on Al, moves 0.03 Å towards the empty site. With other neighbours it is −0.13 eV for Al at 2.99 Å and −0.32 eV for B at 2.38 Å. Each is counted from the solute and the vacancy in cells of their own, with every cell corrected for its strain. A lone vacancy takes −0.75 eV on Al and 1.46 eV on B, in the growth for which the heat of solution is given. A kind that takes over 0.3 eV more than the cheapest is rare, and its binding doesn't count.", "With a vacancy of B at 2.38 Å, a check fails. It seems to shift the Fermi level of so small a supercell, which can make its energy far too high. That bears only on the figures for a pair that doesn't count.", "No site between the atoms was calculated. Each cell was relaxed again after the Mg, or a lone vacancy's neighbour, had been pushed 0.3 Å off its place, so that no symmetry could hold it. That gained no more than 0.02 eV. A lower form may still have been missed. Zero-point motion and the entropy of vibrations are left out."]}, "run_times": {"this_property": ["Choice of a supercell: 3 s on 16 vCPUs (AMD EPYC).", "r²SCAN single point (3 atoms, 5,832 k-points): 15 s on 16 vCPUs (Intel Xeon).", "r²SCAN single point, 8 runs: from 11 s (3 atoms, 5,832 k-points) to 1.8 min (80 atoms, 6×6×6 k-mesh) on 16 vCPUs (AMD EPYC), summing to 5.8 min.", "r²SCAN relaxation in a fixed cell, 18 runs (3×3×3 k-mesh): from 7 s (81 atoms, 4 steps) to 35 s (80 atoms, 7 steps) on 16 vCPUs (AMD EPYC), summing to 7.2 min.", "Together these used 3.6 vCPU-hours.", "Its runs, timed or not, include those on the perfect crystal, but not any shared ones behind its elements' energies and its competing phases."]}}